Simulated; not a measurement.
{"material": "amorphous Hf₇₀Al₃₀ oxynitride with 32% N", "nominal_atomic_percent": {"Al": 11.56, "Hf": 26.98, "N": 19.67, "O": 41.79}, "how_its_cells_were_made": "The learned potential PET-MAD-S 1.6 cooled 6 melts of about 100 atoms (starting temperature 4000 to 4500 K) at 87 to 99 K/ps, with its pressure corrected to DFT's, to 45% of their starting temperature, and then to 300 K in a few ps. VASP, in r²SCAN+rVV10 without spin, then relaxed each glass's atoms and volume at 0 K. Springs kept the hot anions from pairing. So fast a quench leaves more disorder than a real glass has, and the composition may really crystallise or unmix.", "cell": "Number 6 of 6. One cell's values scatter about the glass's.", "atoms_in_the_cell": {"Al": 11, "Hf": 27, "N": 19, "O": 42}, "structure": {"method": "A learned potential's quench, last relaxed in r²SCAN+rVV10 by our DFT code.", "cubic_cell_side_angstrom": 10.67, "positions_angstrom": {"Al": [[6.74, 4.81, 4.24], [8.91, 4.41, 2.22], [5.36, 7.81, 4.04], [8.94, 7.76, 8.09], [0.25, 2.37, 6.2], [2.25, 8.54, 5.06], [10.41, 6.78, 0.48], [1.02, 4.19, 3.36], [3.81, 9.57, 3.05], [3.77, 5.71, 4.02], [7.1, 2.39, 2.02]], "Hf": [[4.54, 6.67, 7.28], [7.57, 4.49, 6.99], [3.82, 10.26, 8.38], [0.62, 10.5, 8.82], [1.88, 10.07, 0.85], [7.26, 10.34, 3.18], [9.82, 9.95, 5.94], [2.43, 2.35, 9.08], [10.57, 4.61, 8.27], [3.01, 3.48, 6.13], [7.98, 9.58, 10.56], [5.52, 5.16, 1.65], [6.65, 9.27, 6.83], [5.39, 3.61, 9.11], [10.21, 2.23, 0.13], [1.55, 7.52, 8.14], [9.69, 6.79, 5.23], [8.6, 1.6, 8.16], [5.07, 0.22, 0.89], [2.36, 5.29, 10.38], [2.26, 7.13, 2.13], [7.7, 5.89, 10.03], [10.16, 8.93, 2.92], [5.73, 1.53, 5.48], [4.48, 7.8, 10.44], [3.47, 2.69, 1.56], [1.81, 1.14, 3.77]], "N": [[3.5, 8.91, 1.24], [9.22, 0.5, 9.84], [0.41, 8.52, 4.91], [3.6, 3.63, 10.34], [3.68, 6.23, 0.98], [7.15, 4.19, 2.6], [3.42, 7.72, 3.85], [8.7, 5.82, 8.2], [1.22, 1.08, 10.36], [0.68, 8.29, 1.29], [2.14, 9.15, 9.39], [5.92, 5.32, 8.11], [1.38, 3.31, 7.41], [3.35, 0.67, 2.17], [5.57, 6.07, 3.58], [5.6, 9.26, 2.91], [3.21, 6.43, 8.88], [8.57, 8.18, 6.24], [4.06, 0.86, 9.9]], "O": [[8.07, 0.2, 6.86], [4.97, 8.43, 8.33], [1.53, 2.82, 2.31], [10.03, 4.54, 3.52], [7.13, 0.61, 1.24], [9.37, 7.16, 3.33], [2.8, 8.08, 6.67], [5.43, 2.34, 1.29], [3.76, 5.32, 5.8], [6.62, 4.27, 10.61], [0.95, 3.69, 9.97], [7.61, 8.83, 8.63], [2.8, 10.14, 4.47], [6.71, 1.61, 3.61], [6.43, 10.32, 5.08], [9.04, 7.69, 10.22], [0.55, 6.25, 9.51], [0.71, 0.02, 2.49], [5.6, 7.79, 5.83], [2.03, 5.59, 3.63], [10.4, 0.98, 7.38], [2.23, 0.64, 7.76], [10.46, 8.8, 7.97], [1.38, 3.13, 4.83], [5.94, 9.37, 10.56], [8.5, 9.23, 1.79], [6.87, 2.68, 8.03], [4.04, 2.89, 7.72], [4.04, 4.14, 2.81], [0.39, 6.14, 6.84], [9.36, 3.27, 6.75], [6.18, 6.79, 0.38], [9.0, 10.17, 4.16], [0.32, 0.92, 5.1], [3.83, 1.97, 5.01], [7.97, 5.52, 5.33], [6.3, 3.55, 5.5], [1.03, 5.68, 1.26], [5.28, 0.26, 7.14], [9.12, 5.45, 0.76], [9.29, 3.22, 9.32], [8.95, 2.65, 1.62]]}}, "density": {"method": "The volume that VASP's r²SCAN+rVV10 gave after the learned potential's quench.", "known_error": "It was 4% from the measured density (root mean square) in 45 oxide glasses and dense films.", "g_per_cm3": 8.28}, "thermal_conductivity": {"method": "Calculated by the harmonic theory of Allen and Feldman, in r²SCAN+rVV10 without spin, by our plane-wave PAW DFT code. That relaxed the cell's atoms again at its volume, to 0.003 eV/Å, and found its force constants by perturbation theory, at 500 eV and Γ. They were interpolated to 4×4×4 wavevectors, with the long-ranged forces of the Born charges. A mode's diffusivity sums its couplings to the others by the heat flux, and we gave that sum's delta function a Gaussian's standard deviation of 1.3 meV, which is four spacings of the lower half of the modes. The modes have Bose–Einstein statistics, and the structure is frozen at every temperature. Anharmonicity, the long free paths of sound waves, any electrons' heat and a film's interfaces are left out.", "known_error": "It usually reads low, and it failed its check on films. For about 55 bulk oxide glasses at room temperature, it gave a median 0.8 of the measured value, and 0.65 to 1.1 for eight in ten. About a quarter of those were measured as diffusivities, which we multiplied by our own heat capacities. For 19 oxide and nitride films the median was 0.8 too, but that range was 0.5 to 1.6, and it predicted the changes between one laboratory's films no better than assuming none. In–Zn and In–Ga–Zn oxides read 0.45 to 0.75, and no oxide of Hf or Zr could be checked. Other temperatures are nearly unchecked, and the cold values can be much lower still, as Si₃N₄'s was at 100 K.", "at_300_k_w_per_m_k": 0.776, "along_x_y_and_z_at_300_k_w_per_m_k": [0.771, 0.8, 0.756], "by_temperature_w_per_m_k": {"100 K": 0.346, "150 K": 0.492, "200 K": 0.613, "250 K": 0.706, "300 K": 0.776, "400 K": 0.866, "500 K": 0.917, "600 K": 0.948}}, "dielectric_response": {"method": "Perturbation theory in r²SCAN+rVV10 by our DFT code, on a shifted 2×2×2 mesh, with the ions' part from the harmonic modes at Γ. One soft mode can dominate that part in a cell.", "known_error": "These weren't themselves checked against measurements. In 356 oxide cells both constants were a median 2% above those of a method in VASP, whose static constant erred by about 25% against measured oxides. That one was 1.6 to 1.8 times too high for five of nine films with much La or Zr, and only 0.4 to 0.6 of the four highest measured constants, those of Nb₂O₅, SrTa₂O₆, LaLuO₃ and a bismuth borate.", "electronic_dielectric_constant": 4.77, "static_dielectric_constant": 17.1, "mean_born_charges_e": {"Al": 2.98, "Hf": 4.67, "N": -2.93, "O": -2.46}}, "run_times": ["r²SCAN+rVV10 relaxation, perturbation theory with a field and Allen–Feldman sums in our DFT code (99 atoms): 670 s on 16 vCPUs (AMD EPYC)."]}